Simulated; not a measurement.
{"material": "amorphous Dy₀.₈Si₀.₂O₁.₆ on SiGe", "family": "amorphous insulators on silicon, germanium and other cubic channels", "design": {"channel": "SiGe", "host": "Dy", "guest": "Si", "share": 0.2, "nitrogen": 0}, "what": "one periodic stack of amorphous Dy₀.₈Si₀.₂O₁.₆ and SiGe(001), with two interfaces", "formula": "Dy36Ge44O88Si53", "method": "A stack is periodic, with two abrupt interfaces on SiGe(001), and has no native oxide, interlayer, hydrogen or fixed charge. The insulator has just enough extra anions to take the electrons of the faces' cut bonds. The channel is an unstrained, ordered cell of eight atoms, and not a random alloy. The insulator was melted and quenched between the faces by the learned potential PET-MAD, with every mass set to 25 u, under restraints that keep the channel whole, its back bonds free of anions, the anions apart and the film unpolarised. Then r²SCAN relaxed it for up to about eight steps at one k-point, with the channel's inner planes held, and lined up the two sides by the potentials at their atoms. The insulator's edges are medians over 6 cells of the glass alone, which PET-MAD quenched and r²SCAN relaxed. They are from PBE0 with 1/ε∞ of exact exchange, in one snapshot of PET-MAD's zero-point and 300 K vibrations. The channel's edges are HSE06's at r²SCAN's lattice, with the valence edge raised as spin–orbit coupling raises r²SCAN's. The code is our DFT code, but for the channel's lattice and spin–orbit shift and the glass's ε∞, which are VASP's.", "check_against_measurements": {"summary": "This method failed its check, against internal photoemission from one group on 12 channels and photoemission from seven groups on silicon. Between channels, a change in the insulator's conduction edge over the channel's valence edge was 0.68 eV off (root mean square), where 0.5 was allowed and predicting no change gives 0.70. A change of insulator was 0.69 eV off for electrons, against 0.64, and 0.87 for holes, against 0.92. Without silica, both were about twice as far off as predicting no change. Against internal photoemission, the conduction edges of insulators other than silica lay 0.5 eV too low on silicon, on average, and 0.5 eV too high on germanium. Barriers for holes were 0.7 eV too high on average, and Al₂O₃'s and HfO₂'s on silicon 0.9 to 2.3 eV too high. Nine of the alloy channels weren't compared, SiGe among them. The channel's gap, which the barrier for electrons subtracts, is unchecked, as are the density, the permittivity and the bonds.", "properties": {}}, "known_limit": "Where our DFT code holds a lanthanide's 4f shell in the core, it uses pslibrary's PAW files with an added f projector. That projector was set by agreement with VASP, so a repeat in VASP isn't wholly independent.", "caveats": ["The potential feels no long-range field, and it sets where the ions near the interface end up, and so the interface's dipole. Melting eight pairs again in r²SCAN moved their mean barriers by up to 0.7 eV, and the standard errors leave that out.", "A stack has a gap if r²SCAN gives it over 0.3 eV at its one k-point. The others are averaged in, and the mean is unsound if they are the majority.", "The learned potential treated Dy as Y. DFT has Dy with its 4f shell in the core, so the edges leave out any 4f levels.", "By our own rule, a cell is partly crystallised if its cations' strongest Bragg peak is over half a perfect crystal's. Glassy ones have 0.15 to 0.4 of it, and some lie between.", "The hybrid's gaps of these glasses can miss those of real films by about 2 eV either way. Silica's is 9.9 eV against a measured 8.9 (Afanas'ev and Stesmans, 2000)."], "this_stack": {"electron_barrier_ev": 1.964, "hole_barrier_ev": 3.276, "r2scan_gap_at_one_k_point_ev": 0.086}, "mean_of_all_stacks": {"electron_barrier_ev": 2.216, "hole_barrier_ev": 3.025, "percent_with_a_gap": 90.0}, "partly_crystallised": false, "strongest_bragg_peak_of_the_cations": 0.219, "mean_atom_of_the_channel_faces": {"bonds_to_insulator_anions": 2.062, "bonds_to_insulator_cations": 0.0, "bonds_along_the_face": 0.0, "share_with_under_four_bonds": 0.062}, "largest_force_left_ev_angstrom": 0.191, "quench_ps": 13.8, "structure_from_learned_potential": {"lattice_angstrom": [[11.106, 0.0, 0.0], [0.0, 11.106, 0.0], [0.0, 0.0, 30.855]], "sites_fractional": [["Si", 0.0505, 0.0055, 0.4591], ["Ge", 0.2405, 0.226, 0.4425], ["Si", 0.985, 0.4534, 0.452], ["Ge", 0.276, 0.7701, 0.4502], ["Si", 0.461, 0.9906, 0.4829], ["Ge", 0.7721, 0.2539, 0.447], ["Si", 0.5358, 0.5255, 0.4497], ["Ge", 0.7435, 0.7535, 0.4435], ["Si", 0.1178, 0.3653, 0.4017], ["Ge", 0.4019, 0.1034, 0.41], ["Si", 0.1322, 0.8776, 0.4049], ["Ge", 0.3969, 0.633, 0.4046], ["Si", 0.6307, 0.3764, 0.4049], ["Ge", 0.8936, 0.1034, 0.4099], ["Si", 0.6004, 0.886, 0.408], ["Ge", 0.8861, 0.6148, 0.4068], ["Si", 0.9971, 0.2401, 0.3596], ["Ge", 0.2558, 0.0037, 0.3606], ["Si", 0.0062, 0.7487, 0.3617], ["Ge", 0.2501, 0.5033, 0.3625], ["Si", 0.505, 0.2472, 0.3622], ["Ge", 0.7452, 0.996, 0.3632], ["Si", 0.5098, 0.7567, 0.3578], ["Ge", 0.7508, 0.5029, 0.3596], ["Si", 0.1223, 0.125, 0.315], ["Ge", 0.3778, 0.375, 0.315], ["Si", 0.1223, 0.625, 0.315], ["Ge", 0.3778, 0.875, 0.315], ["Si", 0.6223, 0.125, 0.315], ["Ge", 0.8778, 0.375, 0.315], ["Si", 0.6223, 0.625, 0.315], ["Ge", 0.8778, 0.875, 0.315], ["Si", 0.0027, 0.0, 0.27], ["Ge", 0.2472, 0.25, 0.27], ["Si", 0.0027, 0.5, 0.27], ["Ge", 0.2472, 0.75, 0.27], ["Si", 0.5027, 0.0, 0.27], ["Ge", 0.7472, 0.25, 0.27], ["Si", 0.5027, 0.5, 0.27], ["Ge", 0.7472, 0.75, 0.27], ["Si", 0.1223, 0.375, 0.225], ["Ge", 0.3778, 0.125, 0.225], ["Si", 0.1223, 0.875, 0.225], ["Ge", 0.3778, 0.625, 0.225], ["Si", 0.6223, 0.375, 0.225], ["Ge", 0.8778, 0.125, 0.225], ["Si", 0.6223, 0.875, 0.225], ["Ge", 0.8778, 0.625, 0.225], ["Si", 0.0027, 0.25, 0.18], ["Ge", 0.2472, 0.0, 0.18], ["Si", 0.0027, 0.75, 0.18], ["Ge", 0.2472, 0.5, 0.18], ["Si", 0.5027, 0.25, 0.18], ["Ge", 0.7472, 0.0, 0.18], ["Si", 0.5027, 0.75, 0.18], ["Ge", 0.7472, 0.5, 0.18], ["Si", 0.1223, 0.125, 0.135], ["Ge", 0.3778, 0.375, 0.135], ["Si", 0.1223, 0.625, 0.135], ["Ge", 0.3778, 0.875, 0.135], ["Si", 0.6223, 0.125, 0.135], ["Ge", 0.8778, 0.375, 0.135], ["Si", 0.6223, 0.625, 0.135], ["Ge", 0.8778, 0.875, 0.135], ["Si", 0.9955, 0.0109, 0.09], ["Ge", 0.2511, 0.246, 0.0894], ["Si", 0.0022, 0.503, 0.0878], ["Ge", 0.2451, 0.7502, 0.0877], ["Si", 0.5043, 0.9978, 0.0863], ["Ge", 0.7497, 0.2456, 0.0881], ["Si", 0.4962, 0.5056, 0.0913], ["Ge", 0.7463, 0.7476, 0.0891], ["Si", 0.1311, 0.3774, 0.0455], ["Ge", 0.3739, 0.1204, 0.0403], ["Si", 0.1098, 0.8839, 0.0467], ["Ge", 0.3957, 0.6425, 0.0428], ["Si", 0.6075, 0.3685, 0.0497], ["Ge", 0.883, 0.1325, 0.0382], ["Si", 0.635, 0.8763, 0.0414], ["Ge", 0.8703, 0.6237, 0.0412], ["Si", 0.028, 0.2574, 0.995], ["Ge", 0.2123, 0.0209, 0.9954], ["Si", 0.9797, 0.7749, 0.0004], ["Ge", 0.2806, 0.4876, 1.0], ["Si", 0.4859, 0.2641, 0.9986], ["Ge", 0.7693, 0.9891, 0.9886], ["Si", 0.5563, 0.7583, 0.9823], ["Ge", 0.7136, 0.497, 0.0009], ["Dy", 0.3828, 0.7758, 0.6621], ["Dy", 0.0464, 0.8391, 0.7007], ["O", 0.4345, 0.1876, 0.7448], ["O", 0.872, 0.7012, 0.8249], ["O", 0.3307, 0.8327, 0.8762], ["O", 0.263, 0.6022, 0.6639], ["O", 0.2095, 0.5466, 0.5817], ["O", 0.1965, 0.0185, 0.723], ["O", 0.0626, 0.5085, 0.4914], ["O", 0.5961, 0.6111, 0.9825], ["O", 0.0374, 0.9211, 0.501], ["O", 0.3958, 0.0805, 0.8754], ["O", 0.5756, 0.3461, 0.8767], ["O", 0.1304, 0.163, 0.8892], ["O", 0.3125, 0.3907, 0.7086], ["O", 0.5813, 0.7879, 0.6281], ["O", 0.5628, 0.2017, 0.9611], ["O", 0.6287, 0.6708, 0.553], ["Dy", 0.907, 0.3136, 0.7805], ["Si", 0.5327, 0.6948, 0.5917], ["Dy", 0.7105, 0.053, 0.5444], ["O", 0.8368, 0.5144, 0.7731], ["Dy", 0.5648, 0.3945, 0.6024], ["O", 0.7788, 0.3074, 0.8404], ["Dy", 0.2256, 0.2253, 0.7392], ["O", 0.6601, 0.4331, 0.5397], ["O", 0.127, 0.3202, 0.5634], ["O", 0.3269, 0.1913, 0.6236], ["O", 0.1193, 0.1487, 0.9815], ["O", 0.205, 0.8333, 0.6348], ["Dy", 0.2509, 0.4032, 0.633], ["O", 0.5943, 0.1876, 0.5772], ["Dy", 0.2156, 0.0399, 0.6486], ["O", 0.5053, 0.5704, 0.6175], ["Si", 0.6591, 0.3861, 0.8354], ["Dy", 0.9794, 0.9682, 0.5807], ["Dy", 0.9855, 0.7082, 0.507], ["O", 0.2694, 0.6319, 0.802], ["O", 0.5696, 0.8602, 0.8521], ["Dy", 0.9299, 0.9938, 0.7897], ["O", 0.7898, 0.9509, 0.6028], ["O", 0.3965, 0.3607, 0.5664], ["O", 0.0712, 0.698, 0.9704], ["Dy", 0.2412, 0.7501, 0.9321], ["O", 0.701, 0.5307, 0.8424], ["O", 0.0525, 0.4764, 0.8581], ["O", 0.7157, 0.6439, 0.6999], ["Dy", 0.4465, 0.1981, 0.8233], ["O", 0.1154, 0.2541, 0.6721], ["O", 0.855, 0.6437, 0.9158], ["Dy", 0.9056, 0.8187, 0.8908], ["O", 0.6014, 0.0499, 0.7993], ["O", 0.6628, 0.0355, 0.6834], ["O", 0.7935, 0.935, 0.836], ["O", 0.6834, 0.2011, 0.4904], ["Dy", 0.5098, 0.2894, 0.5107], ["O", 0.0135, 0.0016, 0.6516], ["Dy", 0.2638, 0.1859, 0.5532], ["O", 0.9336, 0.7228, 0.6602], ["O", 0.5654, 0.3042, 0.6641], ["Dy", 0.5174, 0.9994, 0.7371], ["O", 0.655, 0.6774, 0.7817], ["Dy", 0.0154, 0.5343, 0.924], ["Si", 0.9936, 0.3338, 0.6627], ["Dy", 0.2298, 0.0037, 0.8559], ["O", 0.9782, 0.1713, 0.8279], ["O", 0.8898, 0.1409, 0.9108], ["O", 0.3928, 0.3694, 0.978], ["Dy", 0.1032, 0.6551, 0.6236], ["O", 0.1124, 0.8856, 0.783], ["O", 0.9915, 0.358, 0.9601], ["Dy", 0.4063, 0.4362, 0.9048], ["O", 0.415, 0.1032, 0.5124], ["O", 0.0577, 0.6412, 0.7383], ["O", 0.9063, 0.359, 0.7043], ["O", 0.405, 0.7569, 0.5788], ["Dy", 0.1537, 0.3092, 0.8411], ["O", 0.4055, 0.979, 0.6701], ["Dy", 0.7171, 0.228, 0.9142], ["O", 0.2939, 0.3007, 0.4898], ["Si", 0.6017, 0.6722, 0.7315], ["O", 0.244, 0.5322, 0.9441], ["O", 0.64, 0.0621, 0.8844], ["O", 0.7194, 0.4345, 0.9476], ["Si", 0.9958, 0.1163, 0.8777], ["O", 0.8232, 0.8098, 0.4868], ["O", 0.8891, 0.3548, 0.4738], ["Dy", 0.4823, 0.943, 0.9126], ["O", 0.6548, 0.5984, 0.4734], ["Dy", 0.2525, 0.5764, 0.7334], ["O", 0.138, 0.1207, 0.4711], ["O", 0.3525, 0.8874, 0.4845], ["Dy", 0.5022, 0.3698, 0.7256], ["O", 0.5539, 0.806, 0.7185], ["O", 0.2405, 0.9503, 0.9452], ["O", 0.1031, 0.3499, 0.7729], ["Dy", 0.0762, 0.6397, 0.8187], ["O", 0.4876, 0.58, 0.73], ["O", 0.8846, 0.1443, 0.7483], ["Dy", 0.5188, 0.1233, 0.6401], ["O", 0.9099, 0.2695, 0.6258], ["O", 0.4766, 0.6039, 0.8832], ["O", 0.0192, 0.9721, 0.8658], ["Dy", 0.2541, 0.484, 0.5208], ["Dy", 0.2434, 0.8365, 0.5539], ["O", 0.4212, 0.7905, 0.9654], ["O", 0.4505, 0.4791, 0.4881], ["Dy", 0.7427, 0.8347, 0.6632], ["Dy", 0.8554, 0.0967, 0.6832], ["O", 0.5883, 0.9499, 0.501], ["Si", 0.2392, 0.9066, 0.7558], ["O", 0.6347, 0.8003, 0.9392], ["O", 0.3593, 0.9223, 0.7845], ["O", 0.3382, 0.354, 0.8504], ["Si", 0.6546, 0.9773, 0.8413], ["O", 0.2586, 0.7923, 0.7229], ["O", 0.0826, 0.7218, 0.8835], ["O", 0.0404, 0.4694, 0.6491], ["O", 0.1832, 0.0178, 0.575], ["O", 0.8943, 0.8682, 0.9716], ["Dy", 0.6669, 0.6102, 0.9113], ["Dy", 0.9391, 0.3088, 0.5544], ["Si", 0.703, 0.5688, 0.5263], ["O", 0.0509, 0.7734, 0.5677], ["O", 0.8772, 0.9142, 0.7211], ["O", 0.8456, 0.5786, 0.5306], ["O", 0.5835, 0.3619, 0.7917], ["O", 0.8984, 0.1253, 0.5448], ["Dy", 0.9028, 0.5638, 0.7057], ["Dy", 0.4269, 0.727, 0.8298], ["O", 0.2517, 0.1549, 0.8061], ["Si", 0.7729, 0.6117, 0.8048], ["O", 0.2105, 0.6998, 0.497]]}, "structure_after_r2scan": {"lattice_angstrom": [[11.106, 0.0, 0.0], [0.0, 11.106, 0.0], [0.0, 0.0, 30.855]], "sites_fractional": [["Si", 0.0425, 0.0106, 0.4573], ["Ge", 0.226, 0.2401, 0.4457], ["Si", 0.978, 0.4573, 0.4529], ["Ge", 0.2672, 0.7779, 0.4483], ["Si", 0.4354, 0.0088, 0.4814], ["Ge", 0.7625, 0.26, 0.4486], ["Si", 0.5317, 0.5231, 0.4523], ["Ge", 0.7357, 0.7583, 0.446], ["Si", 0.109, 0.3707, 0.4015], ["Ge", 0.3882, 0.1185, 0.4124], ["Si", 0.1267, 0.8826, 0.4033], ["Ge", 0.3953, 0.6364, 0.4071], ["Si", 0.6267, 0.3799, 0.4053], ["Ge", 0.8852, 0.1107, 0.4113], ["Si", 0.5994, 0.8864, 0.4062], ["Ge", 0.8791, 0.6198, 0.4086], ["Si", 0.9946, 0.24, 0.3595], ["Ge", 0.2557, 0.0062, 0.3605], ["Si", 0.0032, 0.7487, 0.3614], ["Ge", 0.2497, 0.5037, 0.363], ["Si", 0.5034, 0.2483, 0.3626], ["Ge", 0.7463, 0.9959, 0.3627], ["Si", 0.5084, 0.7546, 0.3578], ["Ge", 0.7494, 0.5034, 0.3597], ["Si", 0.1223, 0.125, 0.315], ["Ge", 0.3778, 0.375, 0.315], ["Si", 0.1223, 0.625, 0.315], ["Ge", 0.3778, 0.875, 0.315], ["Si", 0.6223, 0.125, 0.315], ["Ge", 0.8778, 0.375, 0.315], ["Si", 0.6223, 0.625, 0.315], ["Ge", 0.8778, 0.875, 0.315], ["Si", 0.0027, 0.0, 0.27], ["Ge", 0.2472, 0.25, 0.27], ["Si", 0.0027, 0.5, 0.27], ["Ge", 0.2472, 0.75, 0.27], ["Si", 0.5027, 0.0, 0.27], ["Ge", 0.7472, 0.25, 0.27], ["Si", 0.5027, 0.5, 0.27], ["Ge", 0.7472, 0.75, 0.27], ["Si", 0.1223, 0.375, 0.225], ["Ge", 0.3778, 0.125, 0.225], ["Si", 0.1223, 0.875, 0.225], ["Ge", 0.3778, 0.625, 0.225], ["Si", 0.6223, 0.375, 0.225], ["Ge", 0.8778, 0.125, 0.225], ["Si", 0.6223, 0.875, 0.225], ["Ge", 0.8778, 0.625, 0.225], ["Si", 0.0027, 0.25, 0.18], ["Ge", 0.2472, 0.0, 0.18], ["Si", 0.0027, 0.75, 0.18], ["Ge", 0.2472, 0.5, 0.18], ["Si", 0.5027, 0.25, 0.18], ["Ge", 0.7472, 0.0, 0.18], ["Si", 0.5027, 0.75, 0.18], ["Ge", 0.7472, 0.5, 0.18], ["Si", 0.1223, 0.125, 0.135], ["Ge", 0.3778, 0.375, 0.135], ["Si", 0.1223, 0.625, 0.135], ["Ge", 0.3778, 0.875, 0.135], ["Si", 0.6223, 0.125, 0.135], ["Ge", 0.8778, 0.375, 0.135], ["Si", 0.6223, 0.625, 0.135], ["Ge", 0.8778, 0.875, 0.135], ["Si", 0.9931, 0.0139, 0.0897], ["Ge", 0.2494, 0.2487, 0.0898], ["Si", 0.0004, 0.5049, 0.0881], ["Ge", 0.2407, 0.7562, 0.0886], ["Si", 0.5006, 0.9998, 0.086], ["Ge", 0.7475, 0.2477, 0.0881], ["Si", 0.4959, 0.5071, 0.0915], ["Ge", 0.7435, 0.749, 0.0889], ["Si", 0.1294, 0.3803, 0.0462], ["Ge", 0.3716, 0.125, 0.0399], ["Si", 0.1077, 0.8875, 0.0463], ["Ge", 0.3873, 0.6429, 0.0448], ["Si", 0.6057, 0.3714, 0.0493], ["Ge", 0.8835, 0.1401, 0.0375], ["Si", 0.6176, 0.8666, 0.041], ["Ge", 0.8682, 0.625, 0.041], ["Si", 0.0297, 0.2623, 0.9951], ["Ge", 0.2104, 0.0246, 0.9962], ["Si", 0.9759, 0.7777, 0.0016], ["Ge", 0.2759, 0.4917, 0.0005], ["Si", 0.4806, 0.2725, 0.9987], ["Ge", 0.7679, 0.9852, 0.9928], ["Si", 0.5538, 0.7613, 0.9781], ["Ge", 0.7101, 0.5018, 0.0016], ["Dy", 0.3647, 0.7675, 0.6641], ["Dy", 0.0115, 0.8436, 0.7017], ["O", 0.4083, 0.1948, 0.7416], ["O", 0.8494, 0.7137, 0.8235], ["O", 0.3067, 0.8409, 0.8738], ["O", 0.2307, 0.6056, 0.6644], ["O", 0.1779, 0.5434, 0.5798], ["O", 0.1703, 0.0256, 0.7203], ["O", 0.0583, 0.5146, 0.4911], ["O", 0.5899, 0.6139, 0.9818], ["O", 0.0225, 0.9238, 0.4985], ["O", 0.3662, 0.0846, 0.8716], ["O", 0.5655, 0.3858, 0.8813], ["O", 0.1065, 0.1654, 0.8873], ["O", 0.2823, 0.3976, 0.7101], ["O", 0.538, 0.8262, 0.6147], ["O", 0.5546, 0.2104, 0.9602], ["O", 0.6243, 0.6488, 0.5636], ["Dy", 0.8837, 0.323, 0.7783], ["Si", 0.5032, 0.711, 0.5851], ["Dy", 0.6906, 0.0507, 0.5435], ["O", 0.8121, 0.5259, 0.7707], ["Dy", 0.5413, 0.4446, 0.6064], ["O", 0.7493, 0.3217, 0.8374], ["Dy", 0.1937, 0.2317, 0.7363], ["O", 0.6573, 0.4257, 0.5457], ["O", 0.0912, 0.3114, 0.5743], ["O", 0.2969, 0.1943, 0.6218], ["O", 0.118, 0.1516, 0.9809], ["O", 0.2162, 0.8306, 0.624], ["Dy", 0.2159, 0.3997, 0.63], ["O", 0.5744, 0.1799, 0.5765], ["Dy", 0.2015, 0.0305, 0.6457], ["O", 0.4631, 0.6138, 0.6233], ["Si", 0.6311, 0.4038, 0.8341], ["Dy", 0.9609, 0.969, 0.5781], ["Dy", 0.9742, 0.7082, 0.5062], ["O", 0.2437, 0.6444, 0.801], ["O", 0.5422, 0.8746, 0.8497], ["Dy", 0.9058, 0.0024, 0.7891], ["O", 0.772, 0.9515, 0.6014], ["O", 0.3833, 0.3831, 0.5723], ["O", 0.0625, 0.7029, 0.9694], ["Dy", 0.2307, 0.7543, 0.9311], ["O", 0.6729, 0.5492, 0.8377], ["O", 0.0418, 0.4865, 0.86], ["O", 0.6859, 0.6463, 0.6928], ["Dy", 0.416, 0.1994, 0.8185], ["O", 0.0825, 0.2673, 0.6732], ["O", 0.8372, 0.6434, 0.913], ["Dy", 0.8768, 0.8235, 0.89], ["O", 0.5766, 0.0619, 0.7967], ["O", 0.6417, 0.0445, 0.6798], ["O", 0.7668, 0.9475, 0.835], ["O", 0.6723, 0.2106, 0.4924], ["Dy", 0.5005, 0.2878, 0.5197], ["O", 0.9973, 0.9955, 0.6499], ["Dy", 0.2291, 0.1917, 0.5523], ["O", 0.9113, 0.7316, 0.658], ["O", 0.5301, 0.3288, 0.6616], ["Dy", 0.4944, 0.0078, 0.7331], ["O", 0.6395, 0.6962, 0.7759], ["Dy", 0.9996, 0.5411, 0.9255], ["Si", 0.9601, 0.3435, 0.6629], ["Dy", 0.2006, 0.0056, 0.8513], ["O", 0.9489, 0.1809, 0.828], ["O", 0.8662, 0.1452, 0.9113], ["O", 0.3872, 0.3775, 0.9777], ["Dy", 0.0831, 0.6616, 0.6217], ["O", 0.0926, 0.899, 0.7836], ["O", 0.9917, 0.3608, 0.9595], ["Dy", 0.3814, 0.4468, 0.9034], ["O", 0.3902, 0.1144, 0.5146], ["O", 0.0254, 0.6511, 0.7386], ["O", 0.8754, 0.3719, 0.7049], ["O", 0.3924, 0.7267, 0.5524], ["Dy", 0.1312, 0.3149, 0.8405], ["O", 0.3859, 0.9885, 0.6705], ["Dy", 0.698, 0.2426, 0.9114], ["O", 0.2636, 0.3191, 0.4943], ["Si", 0.5798, 0.6808, 0.7271], ["O", 0.233, 0.5395, 0.9458], ["O", 0.6118, 0.0782, 0.8819], ["O", 0.7227, 0.4378, 0.9488], ["Si", 0.9703, 0.1214, 0.8769], ["O", 0.8027, 0.8099, 0.4928], ["O", 0.8809, 0.3599, 0.4749], ["Dy", 0.4547, 0.9527, 0.9098], ["O", 0.6463, 0.5944, 0.4788], ["Dy", 0.2134, 0.5799, 0.7336], ["O", 0.1293, 0.1249, 0.4725], ["O", 0.3297, 0.9026, 0.4822], ["Dy", 0.4695, 0.381, 0.7253], ["O", 0.5354, 0.8141, 0.7111], ["O", 0.2427, 0.9537, 0.9461], ["O", 0.0781, 0.3613, 0.773], ["Dy", 0.054, 0.6497, 0.8205], ["O", 0.4621, 0.5937, 0.7285], ["O", 0.8771, 0.1524, 0.7453], ["Dy", 0.4917, 0.1437, 0.6388], ["O", 0.8739, 0.2706, 0.6288], ["O", 0.4481, 0.6168, 0.8827], ["O", 0.9915, 0.9779, 0.8643], ["Dy", 0.2564, 0.5124, 0.5199], ["Dy", 0.2288, 0.8424, 0.55], ["O", 0.4163, 0.7893, 0.9631], ["O", 0.4492, 0.4705, 0.4905], ["Dy", 0.7034, 0.8479, 0.6569], ["Dy", 0.8387, 0.0985, 0.6806], ["O", 0.5644, 0.9644, 0.4971], ["Si", 0.2146, 0.9153, 0.7528], ["O", 0.6323, 0.8004, 0.9351], ["O", 0.3381, 0.9296, 0.7801], ["O", 0.3181, 0.3548, 0.8498], ["Si", 0.6282, 0.991, 0.8392], ["O", 0.2267, 0.799, 0.72], ["O", 0.0603, 0.7346, 0.8839], ["O", 0.0023, 0.4787, 0.6471], ["O", 0.1601, 0.0205, 0.5728], ["O", 0.886, 0.8695, 0.9733], ["Dy", 0.6511, 0.5989, 0.9101], ["Dy", 0.907, 0.3117, 0.5577], ["Si", 0.6976, 0.561, 0.5299], ["O", 0.0371, 0.7793, 0.5656], ["O", 0.8477, 0.9219, 0.7212], ["O", 0.84, 0.575, 0.5331], ["O", 0.5448, 0.3718, 0.7939], ["O", 0.877, 0.1273, 0.5451], ["Dy", 0.8745, 0.5738, 0.7025], ["Dy", 0.4047, 0.735, 0.8281], ["O", 0.2228, 0.1608, 0.8032], ["Si", 0.7511, 0.6269, 0.8012], ["O", 0.1932, 0.7077, 0.4938]]}, "definitions": "The barrier for holes is the channel's valence edge less the insulator's, and that for electrons is the insulator's conduction edge less the channel's. By our own rule, the glass's valence edge passes over one filled level for every 20 anions, which in oxides usually puts it 0.2 to 0.7 eV under the highest, and with nitrogen can put it further. Its conduction edge passes over up to as many empty levels that are spread over fewer than ten atoms.", "run_times": ["r²SCAN and HSE06 on the channel's crystal in our DFT code (8 atoms): 40 s on 16 vCPUs (AMD EPYC).", "melt, quench and vibrations of the glass with PET-MAD, 6 runs (104 atoms): 2,718 to 3,386 s each on 4 vCPUs (AMD EPYC).", "r²SCAN relaxation of the glass in our DFT code, 6 runs (104 atoms): 102 to 587 s each on 16 vCPUs (AMD EPYC, Intel Xeon).", "levels of the glass in our DFT code, once with HSE06 and twice with dielectric-dependent PBE0, 6 runs (104 atoms): 257 to 673 s each on 16 vCPUs (AMD EPYC, Intel Xeon).", "melt and quench of the insulator on the channel with PET-MAD, 10 runs (221 atoms): 556 to 2,001 s each on 16 vCPUs (AMD EPYC, Intel Xeon).", "r²SCAN relaxation of the stack in our DFT code, 10 runs (221 atoms): 196 to 421 s each on 16 vCPUs (AMD EPYC, Intel Xeon)."]}